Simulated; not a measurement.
{"material": "amorphous Al₂Zr₂O₇ on monolayer WS₂", "family": "amorphous insulators on monolayer channels", "design": {"channel": "WS2", "host": "Al", "guest": "Zr", "share": 0.5, "nitrogen": 0}, "what": "one cell of amorphous Al₂Zr₂O₇", "formula": "Al20Zr20O70", "method": "Quenched from the melt with the learned potential PET-MAD, which also gave the vibrations, and relaxed with its cell in r²SCAN (our DFT code). The gap with vibrations is from one snapshot, so its difference from the gap at rest is noisy. A gap is at Γ. It passes over one filled level for every 20 anions, and up to as many empty ones that are spread over fewer than ten atoms. The optical permittivity is from r²SCAN in VASP.", "check_against_measurements": {"summary": "This method failed its check, against 20 barriers for holes by photoemission on MoS₂ and WS₂ of one or more layers. A change of insulator was 1.31 eV off (root mean square), where 0.5 was allowed and predicting no change gives 1.28. The values were 1.0 eV off, and the worst, one each of TiO₂ and ZnO, 2.5 eV. Three changes of channel on silica were 0.95 eV off, against 0.57. Six conduction edges by internal photoemission were from 0.4 eV too low to 1.4 eV too high. These figures are from before hydrogen was tethered to the anions in the melt. The channel's gap, which the barrier for electrons subtracts, is unchecked, as are the density, the permittivity and the bonds.", "properties": {}}, "caveats": ["By our own rule, a cell is partly crystallised if its cations' strongest Bragg peak is over half a perfect crystal's. Glassy ones have 0.15 to 0.4 of it, and some lie between.", "The hybrid's gaps of these glasses can miss those of real films by about 2 eV either way. Silica's is 9.9 eV against a measured 8.9 (Afanas'ev and Stesmans, 2000)."], "quench_ps": 14.7, "partly_crystallised": false, "density_g_cm3": 4.076, "optical_permittivity_zz": 3.495, "gap_ev": {"r2scan": 4.51, "hse06": 5.62, "dielectric_dependent_pbe0": 6.733, "dielectric_dependent_pbe0_with_vibrations": 6.335}, "cations": {"Al": {"anions_around": 4.4, "median_bond_angstrom": 1.797}, "Zr": {"anions_around": 6.15, "median_bond_angstrom": 2.113}}, "largest_force_left_ev_angstrom": 0.03, "structure_from_learned_potential": {"lattice_angstrom": [[11.257, 0.0, 0.0], [0.0, 11.257, 0.0], [0.0, 0.0, 11.257]], "sites_fractional": [["Al", 0.7936, 0.9108, 0.5723], ["O", 0.6763, 0.4559, 0.4927], ["O", 0.5721, 0.2704, 0.6017], ["Al", 0.8284, 0.47, 0.0856], ["O", 0.922, 0.3531, 0.4664], ["O", 0.0047, 0.4905, 0.2935], ["O", 0.1511, 0.2972, 0.1759], ["Zr", 0.2924, 0.1737, 0.0504], ["O", 0.67, 0.8956, 0.6899], ["O", 0.7027, 0.0253, 0.2253], ["O", 0.9454, 0.2228, 0.2524], ["O", 0.5981, 0.287, 0.1625], ["O", 0.3354, 0.7156, 0.7014], ["O", 0.4838, 0.8986, 0.8116], ["Zr", 0.7727, 0.8624, 0.3009], ["Al", 0.5503, 0.9743, 0.2183], ["Zr", 0.9669, 0.7198, 0.5257], ["O", 0.1618, 0.2682, 0.9622], ["Al", 0.4136, 0.8896, 0.9577], ["Zr", 0.0053, 0.2315, 0.0835], ["O", 0.0511, 0.9274, 0.782], ["Al", 0.1826, 0.2879, 0.6499], ["Al", 0.2437, 0.4284, 0.1705], ["O", 0.2802, 0.7968, 0.9523], ["Zr", 0.7534, 0.2151, 0.2326], ["O", 0.2304, 0.3988, 0.7633], ["O", 0.4718, 0.3432, 0.3832], ["O", 0.6105, 0.5522, 0.1124], ["O", 0.8801, 0.8055, 0.6688], ["Zr", 0.1886, 0.7906, 0.7832], ["Zr", 0.3523, 0.5465, 0.7682], ["O", 0.9446, 0.8556, 0.2132], ["O", 0.1548, 0.3944, 0.5292], ["O", 0.5679, 0.3535, 0.8312], ["Al", 0.448, 0.1786, 0.6118], ["Al", 0.8553, 0.3733, 0.8589], ["O", 0.1864, 0.5304, 0.067], ["Zr", 0.2656, 0.7532, 0.4996], ["O", 0.4429, 0.8224, 0.5309], ["O", 0.6639, 0.1233, 0.8597], ["O", 0.0165, 0.2637, 0.6492], ["Zr", 0.5425, 0.4202, 0.0124], ["Al", 0.255, 0.6787, 0.0614], ["O", 0.3784, 0.6762, 0.1527], ["O", 0.1211, 0.7436, 0.6205], ["Al", 0.288, 0.0681, 0.7883], ["Al", 0.608, 0.3186, 0.458], ["Zr", 0.5464, 0.7139, 0.139], ["Zr", 0.6208, 0.4398, 0.6804], ["O", 0.1695, 0.1486, 0.7365], ["Al", 0.825, 0.1077, 0.9484], ["O", 0.3075, 0.0298, 0.9377], ["O", 0.4483, 0.2335, 0.9861], ["Zr", 0.0157, 0.6609, 0.2468], ["Zr", 0.62, 0.7611, 0.8135], ["Al", 0.5304, 0.2046, 0.8592], ["O", 0.6994, 0.2188, 0.395], ["Zr", 0.2684, 0.0526, 0.3198], ["O", 0.283, 0.9369, 0.704], ["O", 0.9574, 0.3937, 0.0092], ["O", 0.7908, 0.4114, 0.2275], ["O", 0.0986, 0.7055, 0.3984], ["O", 0.9129, 0.5535, 0.5601], ["O", 0.1382, 0.7509, 0.1404], ["O", 0.7334, 0.7886, 0.1306], ["O", 0.4202, 0.5199, 0.9251], ["O", 0.4867, 0.0317, 0.577], ["O", 0.5796, 0.8279, 0.2878], ["O", 0.4215, 0.1485, 0.7632], ["O", 0.4617, 0.0198, 0.34], ["O", 0.8104, 0.2088, 0.0604], ["O", 0.5291, 0.7569, 0.9655], ["Zr", 0.0784, 0.3228, 0.3635], ["O", 0.8917, 0.8722, 0.4521], ["O", 0.9014, 0.2126, 0.8518], ["Zr", 0.0594, 0.9126, 0.0968], ["Zr", 0.3281, 0.4294, 0.4774], ["O", 0.8552, 0.6696, 0.3519], ["O", 0.8957, 0.6113, 0.0963], ["O", 0.7429, 0.4328, 0.9581], ["O", 0.3921, 0.3988, 0.137], ["O", 0.6824, 0.9196, 0.4593], ["O", 0.3312, 0.6036, 0.4549], ["O", 0.974, 0.0595, 0.0228], ["O", 0.5892, 0.6066, 0.7423], ["O", 0.7918, 0.3847, 0.7084], ["O", 0.8313, 0.9827, 0.8546], ["O", 0.248, 0.8993, 0.3974], ["Al", 0.841, 0.7405, 0.0301], ["Al", 0.7199, 0.0293, 0.7506], ["O", 0.2366, 0.4282, 0.3236], ["O", 0.1813, 0.6125, 0.8454], ["O", 0.1853, 0.0368, 0.1548], ["O", 0.4345, 0.4666, 0.6309], ["Al", 0.5265, 0.9303, 0.4521], ["O", 0.1631, 0.167, 0.3963], ["Al", 0.462, 0.2976, 0.2344], ["Al", 0.9345, 0.4046, 0.6263], ["Zr", 0.8329, 0.4858, 0.3896], ["Al", 0.4322, 0.9064, 0.6638], ["O", 0.3201, 0.2522, 0.57], ["O", 0.3668, 0.1764, 0.215], ["O", 0.474, 0.9399, 0.0919], ["O", 0.9816, 0.4485, 0.7876], ["Al", 0.91, 0.8485, 0.8212], ["O", 0.832, 0.0553, 0.6384], ["O", 0.7833, 0.748, 0.8827], ["Zr", 0.9875, 0.1088, 0.7321], ["Zr", 0.1192, 0.4469, 0.9002], ["O", 0.9726, 0.8117, 0.9667]]}, "structure_after_r2scan": {"lattice_angstrom": [[10.986, -0.101, -0.015], [-0.101, 11.178, 0.175], [-0.015, 0.175, 11.562]], "sites_fractional": [["Al", 0.7902, 0.9015, 0.5764], ["O", 0.6765, 0.4538, 0.4909], ["O", 0.5744, 0.2698, 0.5984], ["Al", 0.7753, 0.4933, 0.1009], ["O", 0.9208, 0.3525, 0.4663], ["O", 0.0043, 0.4962, 0.296], ["O", 0.1512, 0.3008, 0.1718], ["Zr", 0.2987, 0.18, 0.0532], ["O", 0.6614, 0.8743, 0.6898], ["O", 0.6998, 0.0225, 0.2333], ["O", 0.9422, 0.2301, 0.246], ["O", 0.6017, 0.2967, 0.1571], ["O", 0.3874, 0.7369, 0.7391], ["O", 0.5011, 0.9204, 0.8279], ["Zr", 0.771, 0.8562, 0.3058], ["Al", 0.5456, 0.967, 0.2304], ["Zr", 0.9765, 0.7214, 0.5375], ["O", 0.1732, 0.268, 0.9601], ["Al", 0.4159, 0.8964, 0.9647], ["Zr", 0.0057, 0.2343, 0.0772], ["O", 0.0549, 0.9179, 0.7859], ["Al", 0.1834, 0.2877, 0.6479], ["Al", 0.243, 0.4346, 0.1649], ["O", 0.2745, 0.8019, 0.9571], ["Zr", 0.7525, 0.2132, 0.2293], ["O", 0.2364, 0.3974, 0.7541], ["O", 0.4735, 0.3471, 0.3776], ["O", 0.6218, 0.5532, 0.103], ["O", 0.8847, 0.7996, 0.6755], ["Zr", 0.1978, 0.7945, 0.7839], ["Zr", 0.3693, 0.5506, 0.7613], ["O", 0.9449, 0.8639, 0.2166], ["O", 0.1556, 0.3937, 0.523], ["O", 0.5695, 0.3527, 0.8246], ["Al", 0.4472, 0.1776, 0.6175], ["Al", 0.8625, 0.378, 0.8622], ["O", 0.1879, 0.5336, 0.0552], ["Zr", 0.2639, 0.759, 0.4703], ["O", 0.4243, 0.8368, 0.5355], ["O", 0.6662, 0.1194, 0.8561], ["O", 0.013, 0.2612, 0.647], ["Zr", 0.5426, 0.4111, 0.9994], ["Al", 0.2525, 0.6826, 0.0656], ["O", 0.3756, 0.6646, 0.1576], ["O", 0.147, 0.7529, 0.6128], ["Al", 0.2867, 0.0728, 0.7993], ["Al", 0.6087, 0.3146, 0.4555], ["Zr", 0.546, 0.7161, 0.1407], ["Zr", 0.6234, 0.4378, 0.6724], ["O", 0.1654, 0.1482, 0.741], ["Al", 0.8204, 0.1048, 0.9431], ["O", 0.3124, 0.0348, 0.9454], ["O", 0.4632, 0.231, 0.985], ["Zr", 0.0061, 0.6669, 0.2475], ["Zr", 0.6042, 0.7503, 0.8218], ["Al", 0.5343, 0.2026, 0.8561], ["O", 0.6891, 0.2127, 0.3864], ["Zr", 0.2657, 0.0612, 0.3144], ["O", 0.2902, 0.9439, 0.7183], ["O", 0.9711, 0.3873, 0.989], ["O", 0.7831, 0.4158, 0.2364], ["O", 0.0909, 0.7039, 0.3993], ["O", 0.9147, 0.5541, 0.5571], ["O", 0.1355, 0.751, 0.1441], ["O", 0.7313, 0.7944, 0.1286], ["O", 0.4143, 0.5088, 0.9204], ["O", 0.5, 0.0325, 0.5972], ["O", 0.5797, 0.8161, 0.287], ["O", 0.4178, 0.1585, 0.7654], ["O", 0.4612, 0.0167, 0.3501], ["O", 0.8068, 0.197, 0.0593], ["O", 0.5172, 0.7548, 0.9712], ["Zr", 0.0749, 0.325, 0.358], ["O", 0.892, 0.8641, 0.4603], ["O", 0.8988, 0.2124, 0.8484], ["Zr", 0.0598, 0.9169, 0.0954], ["Zr", 0.3297, 0.4309, 0.4713], ["O", 0.8401, 0.6715, 0.3437], ["O", 0.8854, 0.6109, 0.1011], ["O", 0.7435, 0.4289, 0.9629], ["O", 0.3895, 0.3915, 0.1273], ["O", 0.6786, 0.911, 0.4626], ["O", 0.3372, 0.6073, 0.4504], ["O", 0.9761, 0.0599, 0.0148], ["O", 0.5822, 0.5913, 0.7538], ["O", 0.7942, 0.3875, 0.7121], ["O", 0.8283, 0.9774, 0.8524], ["O", 0.239, 0.8956, 0.3607], ["Al", 0.8341, 0.741, 0.03], ["Al", 0.7039, 0.0132, 0.7532], ["O", 0.2404, 0.4308, 0.3162], ["O", 0.1941, 0.6145, 0.8237], ["O", 0.1828, 0.0491, 0.1515], ["O", 0.4367, 0.4697, 0.621], ["Al", 0.5247, 0.9449, 0.4717], ["O", 0.1577, 0.1676, 0.3928], ["Al", 0.4666, 0.3038, 0.2332], ["Al", 0.9363, 0.4047, 0.6258], ["Zr", 0.8314, 0.4872, 0.3899], ["Al", 0.4373, 0.8949, 0.6814], ["O", 0.319, 0.2476, 0.5666], ["O", 0.3782, 0.174, 0.2138], ["O", 0.472, 0.9277, 0.1046], ["O", 0.9903, 0.4507, 0.7787], ["Al", 0.9084, 0.8424, 0.8259], ["O", 0.8209, 0.0453, 0.6427], ["O", 0.7753, 0.7418, 0.8859], ["Zr", 0.9802, 0.1076, 0.7339], ["Zr", 0.1306, 0.445, 0.891], ["O", 0.9686, 0.8128, 0.9728]]}, "run_times": ["r²SCAN and HSE06 on the channel in our DFT code, 2 runs (3 to 12 atoms): 22 to 28 s each on 16 vCPUs (AMD EPYC, Intel Xeon).", "melt, quench and vibrations of the glass with PET-MAD, 6 runs (110 atoms): 1,083 to 4,447 s each on 4 vCPUs (AMD EPYC, Intel Xeon).", "r²SCAN relaxation of the glass in our DFT code, 6 runs (110 atoms): 102 to 348 s each on 16 vCPUs (AMD EPYC, Intel Xeon).", "levels of the glass in our DFT code, once with HSE06 and twice with dielectric-dependent PBE0, 6 runs (110 atoms): 188 to 1,112 s each on 16 vCPUs (AMD EPYC, Intel Xeon).", "melt and quench of the film with PET-MAD, 16 runs (133 atoms): 1,001 to 3,455 s each on 4 vCPUs (AMD EPYC, Intel Xeon).", "relaxation of the sheet on the film with PET-MAD and D3, 16 runs (169 atoms): 273 to 948 s each on 4 vCPUs (AMD EPYC, Intel Xeon).", "r²SCAN+rVV10 relaxation of the stack in our DFT code, 16 runs (169 atoms): 58 to 124 s each on 16 vCPUs (AMD EPYC)."]}